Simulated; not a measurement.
{"formula": "C8H8Cu2Mo4N4O13", "space_group": "P-1", "property": "one free layer's structure and bands, and the energy to peel it off the crystal", "method": {"name": "r²SCAN+rVV10, with HSE06 for the gap that is marked so", "program": "dft", "known_error": "In our tests its exfoliation energies lay within the wide scatter of measurements for three crystals and 35% under the one measurement for a fourth, the gaps of 11 monolayers were on average a fifth narrower than tunnelling spectra give on a substrate (which itself narrows them), and the ionisation energies of three dichalcogenides were within 0.15 eV of the usual values on a substrate, so that with the narrow gaps their affinities came out 0.4 to 0.6 eV too large, while wide-gap BN's ionisation energy was 1.5 eV too small. Those tests were all without HSE06."}, "notes": ["Here k is in the reciprocal vectors of the layer's cell.", "The layer's values leave out spin–orbit coupling.", "The shortest contact between the crystal's layers is O–H.", "The layer was relaxed with about 14 Å of vacuum between its images, keeping its symmetry, and wasn't tested for distortions or unstable vibrations. Its cell is converged to about 0.3% by its stress, with any steps made between relaxations in fixed cells.", "The space group and the ground state are the bulk crystal's, as are the sizes of the errors in the later notes, though their warnings about the method hold for the layer too.", "The remaining notes are on the crystal's structure and ground state.", "r²SCAN binds monovalent Cu in oxides too weakly against divalent Cu and the metal, by about 0.1 eV for each Cu atom in our test against measurement. So it makes Cu₂O unstable against CuO and Cu, though the real one is stable.", "r²SCAN+rVV10 puts Cu's and Ag's filled d levels too high, so such a compound's gap is typically 0.8 to 1.5 eV too narrow, and can close."], "caution": "Some of these results are doubtful; see the notes after them.", "values": {"exfoliation_energy_meV_per_Å2": 18.9, "exfoliation_energy_meV_per_atom": 25, "layer_band_gap_eV": 1.07, "layer_gap_is_direct": null, "layer_least_direct_gap_eV": 1.07, "layer_least_direct_gap_at": "k = (0.5, 0)", "layer_band_gap_hse06_eV": 2.04, "layer_ionisation_energy_eV": 4.39, "layer_electron_affinity_eV": 3.32, "layer_magnetic_order": "none", "layer_thickness_between_outermost_nuclei_Å": 10.87, "layer_strain_when_freed_percent": {"least": -0.6, "greatest": 0.2}, "layer_spacing_in_the_crystal_Å": 8.84, "shortest_contact_between_layers_Å": 2.25}, "structure": {"free_layer": {"layer_group_in_its_standard_setting": "p-1", "cell": {"a": 9.701, "b": 10.492, "gamma": 90.27}, "columns": ["element", "x", "y", "height_Å"], "atoms": [["Cu", 0.0497, 0.3312, -0.614], ["Cu", 0.2262, 0.5783, -0.04], ["Cu", 0.7738, 0.4217, 0.04], ["Cu", 0.9503, 0.6687, 0.614], ["Mo", 0.7854, 0.1451, -1.903], ["Mo", 0.5168, 0.9281, -1.632], ["Mo", 0.483, 0.2584, -0.927], ["Mo", 0.2222, 0.03, -0.856], ["Mo", 0.7778, 0.97, 0.856], ["Mo", 0.517, 0.7416, 0.927], ["Mo", 0.4832, 0.0719, 1.632], ["Mo", 0.2146, 0.8549, 1.903], ["C", 0.0847, 0.4966, -4.444], ["C", 0.1683, 0.6007, -4.202], ["C", 0.0451, 0.4228, -3.353], ["C", 0.6989, 0.6549, -3.345], ["C", 0.8035, 0.7437, -3.239], ["C", 0.2072, 0.6244, -2.888], ["C", 0.6864, 0.5649, -2.332], ["C", 0.8868, 0.7387, -2.11], ["C", 0.1132, 0.2613, 2.11], ["C", 0.3136, 0.4351, 2.332], ["C", 0.7928, 0.3756, 2.888], ["C", 0.1965, 0.2563, 3.239], ["C", 0.3011, 0.3451, 3.345], ["C", 0.9549, 0.5772, 3.353], ["C", 0.8317, 0.3993, 4.202], ["C", 0.9153, 0.5034, 4.444], ["O", 0.8796, 0.1513, -3.322], ["O", 0.4466, 0.8184, -2.672], ["O", 0.6557, 0.994, -2.558], ["O", 0.6194, 0.2356, -2.255], ["O", 0.157, 0.9145, -1.864], ["O", 0.3941, 0.0732, -1.855], ["O", 0.3668, 0.3507, -1.731], ["O", 0.131, 0.1673, -1.21], ["O", 0.8522, 0.2725, -0.897], ["O", 0.8559, 0.0101, -0.833], ["O", 0.6292, 0.8246, -0.475], ["O", 0.4232, 0.6388, -0.094], ["O", 0.6099, 0.0834, -0.039], ["O", 0.3901, 0.9166, 0.039], ["O", 0.5768, 0.3612, 0.094], ["O", 0.3708, 0.1754, 0.475], ["O", 0.1441, 0.9899, 0.833], ["O", 0.1478, 0.7275, 0.897], ["O", 0.869, 0.8327, 1.21], ["O", 0.6332, 0.6493, 1.731], ["O", 0.6059, 0.9268, 1.855], ["O", 0.843, 0.0855, 1.864], ["O", 0.3806, 0.7644, 2.255], ["O", 0.3443, 0.006, 2.558], ["O", 0.5534, 0.1816, 2.672], ["O", 0.1204, 0.8487, 3.322], ["N", 0.0839, 0.4501, -2.108], ["N", 0.1657, 0.5513, -1.876], ["N", 0.7711, 0.5614, -1.286], ["N", 0.8706, 0.6505, -1.161], ["N", 0.1294, 0.3495, 1.161], ["N", 0.2289, 0.4386, 1.286], ["N", 0.8343, 0.4487, 1.876], ["N", 0.9161, 0.5499, 2.108], ["H", 0.0501, 0.4711, -5.437], ["H", 0.2035, 0.6636, -4.99], ["H", 0.6268, 0.6545, -4.17], ["H", 0.8198, 0.8179, -3.973], ["H", 0.9815, 0.3381, -3.455], ["H", 0.273, 0.7038, -2.615], ["H", 0.6069, 0.4921, -2.338], ["H", 0.9691, 0.807, -1.936], ["H", 0.0309, 0.193, 1.936], ["H", 0.3931, 0.5079, 2.338], ["H", 0.727, 0.2962, 2.615], ["H", 0.0185, 0.6619, 3.455], ["H", 0.1802, 0.1821, 3.973], ["H", 0.3732, 0.3455, 4.17], ["H", 0.7965, 0.3364, 4.99], ["H", 0.9499, 0.5289, 5.437]], "relaxed_in": "r²SCAN+rVV10"}, "bulk_crystal": {"cell": {"a": 9.705, "b": 9.683, "c": 10.557, "alpha": 89.72, "beta": 73.56, "gamma": 72.4}, "sites": [["Cu", "2i", 0.0114, 0.2259, 0.422], ["Cu", "2i", 0.0776, 0.029, 0.6434], ["Mo", "2i", 0.096, 0.1925, 0.9433], ["Mo", "2i", 0.0968, 0.4542, 0.7159], ["Mo", "2i", 0.1865, 0.4608, 0.0199], ["Mo", "2i", 0.2085, 0.7232, 0.7965], ["C", "2i", 0.2332, 0.8149, 0.2035], ["C", "2i", 0.2594, 0.6056, 0.3685], ["C", "2i", 0.3314, 0.0996, 0.2823], ["C", "2i", 0.362, 0.6936, 0.1653], ["C", "2i", 0.3742, 0.5843, 0.2496], ["C", "2i", 0.3826, 0.908, 0.4591], ["C", "2i", 0.4772, 0.0032, 0.2574], ["C", "2i", 0.4965, 0.0962, 0.6515], ["O", "2i", 0.0018, 0.6103, 0.9161], ["O", "2i", 0.021, 0.4175, 0.3544], ["O", "2i", 0.058, 0.6119, 0.1578], ["O", "2i", 0.0928, 0.8248, 0.7017], ["O", "2i", 0.0923, 0.8301, 0.9638], ["O", "2i", 0.1367, 0.0919, 0.7945], ["O", "2i", 0.1863, 0.3097, 0.6004], ["O", "2i", 0.2157, 0.0914, 0.0233], ["O", "2i", 0.2086, 0.3314, 0.8692], ["O", "2i", 0.2485, 0.5443, 0.6969], ["O", "2i", 0.289, 0.5693, 0.926], ["O", "2i", 0.308, 0.3529, 0.0939], ["O", "2i", 0.3713, 0.7656, 0.7453], ["N", "2i", 0.1258, 0.8302, 0.3186], ["N", "2i", 0.1407, 0.7259, 0.4031], ["N", "2i", 0.2191, 0.0979, 0.3888], ["N", "2i", 0.2446, 0.0022, 0.4788], ["H", "2i", 0.2128, 0.9036, 0.1411], ["H", "2i", 0.261, 0.5251, 0.4401], ["H", "2i", 0.3013, 0.1811, 0.2159], ["H", "2i", 0.3948, 0.8358, 0.5369], ["H", "2i", 0.3863, 0.1741, 0.6622], ["H", "2i", 0.4468, 0.6862, 0.0711], ["H", "2i", 0.4351, 0.9916, 0.8308], ["H", "2i", 0.4682, 0.4847, 0.2256]], "relaxed_in": "r²SCAN+rVV10", "starting_structure": "a measured one from the Crystallography Open Database"}}, "ground_state": {"method": "r²SCAN+rVV10", "program": "dft", "energy_above_hull_meV_per_atom": 213, "magnetic_order": "none"}, "notes_on_the_results": {"notes": ["The layer changes its shape when it's freed, with atoms moving by up to 0.5 Å.", "The layer's gap comes out indirect, with its valence top at k = (0.5, −0.5) and its conduction bottom at k = (0.5, 0), but by under 0.1 eV, too little for the method to settle.", "In HSE06, by the DFT code, at the same positions and without spin–orbit coupling, the layer's gap is 2.04 eV, direct or nearly so. The crystal's gap in HSE06 is 1.86 eV."]}, "run_times": {"this_property": ["r²SCAN+rVV10 single point, 11 runs (78 atoms): from 16 s (9 k-points, cell with vacuum) to 71 s (60 k-points) on 16 vCPUs, summing to 8.1 min.", "r²SCAN+rVV10 relaxation in a fixed cell, 7 runs (78 atoms): from 94 s (60 k-points, 11 steps) to 2.9 min (12 k-points, cell with vacuum, 19 steps) on 16 vCPUs, summing to 17 min.", "r²SCAN+rVV10 single point with band energies, 2 runs (78 atoms, 9 k-points, cell with vacuum): 57 s (bands at 42 k-points) and 1.8 min (bands at 43 k-points) on 16 vCPUs.", "HSE06 single point with band energies, 2 runs (78 atoms): 32 s (8 k-points, bands at 1 k-point) and 2.2 min (4 k-points, bands at 2 k-points, cell with vacuum) on 32 vCPUs.", "Together these used 8.8 vCPU-hours."]}}